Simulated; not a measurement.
{"formula": "V2RhIrGe2", "space_group": "Pm", "property": "Bader charges", "method": {"name": "r²SCAN, with Bader's analysis of the density", "program": "our DFT code", "known_error": "In our tests on over 100 crystals, our DFT code's and VASP's mean charges of an element differed by 0.01 e in the median, and by about 0.3 e at most, in perchlorates, where our DFT code's match a calculation with all the electrons."}, "notes": ["Sites are numbered by element in the order of the structure's list, and are given only where an element's atoms differ by 0.05 e or more.", "A Bader charge is not an oxidation state: in a salt it's usually smaller, and in an alloy it also counts how the atoms share the space.", "Our own script averages the atoms' charges, and gives any maximum of the density on a bond between two like atoms of a non-metal or metalloid to those atoms.", "The values leave out spin–orbit coupling.", "The remaining notes are on the crystal's structure and ground state.", "In an intermetallic compound, boride, carbide or silicide of a transition metal, the gap in r²SCAN can be too wide as well as too narrow."], "structure": {"cell": {"a": 7.076, "b": 4.085, "c": 13.546, "beta": 100.03}, "sites": [["V", "1a", 0, 0, 0], ["V", "1a", 0.25, 0, 0.749], ["V", "1a", 0.5, 0, 0.4989], ["V", "1a", 0.7497, 0, 0.249], ["V", "1b", 0.2499, 0.5, 0.2489], ["V", "1b", 0.5003, 0.5, 0.0001], ["V", "1b", 0.7495, 0.5, 0.749], ["V", "1b", 0.9995, 0.5, 0.4988], ["Rh", "1a", 0.0622, 0, 0.1872], ["Rh", "1a", 0.5625, 0, 0.6864], ["Rh", "1a", 0.8121, 0, 0.4361], ["Rh", "1b", 0.5629, 0.5, 0.1873], ["Ir", "1a", 0.3126, 0, 0.9372], ["Ir", "1b", 0.0619, 0.5, 0.6863], ["Ir", "1b", 0.3123, 0.5, 0.4362], ["Ir", "1b", 0.8124, 0.5, 0.937], ["Ge", "1a", 0.1225, 0, 0.3734], ["Ge", "1a", 0.3754, 0, 0.1258], ["Ge", "1a", 0.6244, 0, 0.8732], ["Ge", "1a", 0.8722, 0, 0.6228], ["Ge", "1b", 0.1251, 0.5, 0.8743], ["Ge", "1b", 0.3772, 0.5, 0.6246], ["Ge", "1b", 0.6269, 0.5, 0.374], ["Ge", "1b", 0.8754, 0.5, 0.1257]], "relaxed_in": "r²SCAN", "starting_structure": "a calculated one from the Open Quantum Materials Database"}, "values": {"mean_charges_e": {"V": 1.27, "Rh": -1.18, "Ir": -1.49, "Ge": 0.07}, "charges_of_unlike_sites_e": {"Ge1": 0.08, "Ge2": -0.01, "Ge3": 0.13, "Ge4": 0.07, "Ge5": 0.2, "Ge6": 0.06, "Ge7": 0.01, "Ge8": 0.0}, "mean_basin_volumes_Å3": {"V": 10.5, "Rh": 19.8, "Ir": 22.4, "Ge": 16.6}}, "ground_state": {"method": "r²SCAN", "program": "our DFT code", "energy_above_hull_meV_per_atom": 20, "magnetic_order": "none"}, "run_times": {"this_property": ["Our DFT code, r²SCAN single point with Bader charges (24 atoms, 120 k-points): 1.9 min on 16 vCPUs (Intel Xeon)."]}}